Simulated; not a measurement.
{"formula": "CuZn2WO6", "space_group": "P2_1/c", "property": "relaxed structure and formation energy", "method": {"name": "r²SCAN+U (U = 3 eV on Cu and 3 eV on W)", "program": "dft", "known_error": "On oxides, oxysalts and halides of mono- and divalent Cu in our tests, each left out of the fit of its elements' energies, it missed measured formation enthalpies by 0.02 eV per atom on average. Its competing phases and elements may have used any of our builds. Put on one zero, their energies agreed within 0.13 meV per atom in nine of ten, but about one magnetic run in fifty ended in another state."}, "notes": ["The values with spin–orbit coupling rest on a further run, with no atom moved and the spins started along c. All the others leave it out.", "The hull is built from a list of measured and predicted phases of these elements, in the same method. Most of those were relaxed by a learned potential and then loosely by DFT, which in a few left the potential's cell as it was.", "The energies of the metals with a U, and of O₂, F₂ and Cl₂, each have a shift that is fitted to measured formation enthalpies.", "A label such as O1 counts that element's sites, in the structure's order.", "The formation energy is relative to Cu's fitted energy, hcp Zn, W's fitted energy and O₂'s fitted energy.", "Its gap is called direct or indirect in the zone of the magnetic cell, which is twice as large as the crystal's primitive cell and folds its bands.", "The formation energy isn't corrected for spin–orbit coupling.", "In our tests on ten oxides and oxychlorides of divalent Cu, the gap in r²SCAN with a U missed measured ones by 0.4 eV on average, and was from 1.0 too narrow to 0.4 too wide.", "r²SCAN+U can choose the wrong magnetic order, or give one to a crystal that really has none."], "caution": "Some of these results are doubtful; see the notes after them.", "values": {"formation_energy_eV_per_atom": -1.663, "energy_above_hull_meV_per_atom": 95, "band_gap_eV": 2.0, "gap_is_direct": true, "least_direct_gap_eV": 2.0, "density_g_per_cm3": 7.45, "volume_Å3_per_atom": 10.56, "magnetic_order": "antiferromagnetic", "kind_of_order_is_decided_in_this_method": true, "net_moment_μB_per_formula_unit": 0.0, "band_gap_with_spin_orbit_eV": 1.99, "dimensions_of_bonding": 3, "is_polar": false, "nearest_neighbours_Å": {"Cu–O": 1.87, "W–O": 1.89, "Zn–O": 1.98}, "neighbours": {"Cu": "6 O (2 at 1.87, 2 at 2.09 and 2 at 2.62 Å)", "Zn": "6 O (4 at 1.98 to 2.10 and 2 at 2.38 to 2.65 Å) [1 more O at 2.82 Å]", "W": "6 O (2 at 1.89, 2 at 1.92 and 2 at 1.95 Å) [WO₆ octahedron, angles 86 to 94°]", "O1": "1 W at 1.95 Å, 2 Zn at 1.98 and 2.38 Å and 1 Cu at 2.09 Å", "O2": "1 Cu at 1.87 Å, 1 W at 1.89 Å and 2 Zn at 2.10 and 2.65 Å", "O3": "1 W at 1.92 Å, 2 Zn at 2.01 and 2.02 Å and 1 Cu at 2.62 Å"}, "shortest_distances_of_other_pairs_Å": {"Cu–Zn": 3.1, "Zn–W": 3.13, "Zn–Zn": 3.53, "Cu–W": 3.56}, "lowest_mixture_of_other_formulas": [{"formula": "ZnWO4", "space_group": "P2/c", "share_of_atoms": 0.6, "formation_energy_eV_per_atom": -2.089, "structure_is_from": "the Materials Project"}, {"formula": "CuO", "space_group": "C2/c", "share_of_atoms": 0.2, "formation_energy_eV_per_atom": -0.813, "structure_is_from": "the Materials Project"}, {"formula": "ZnO", "space_group": "P6_3mc", "share_of_atoms": 0.2, "formation_energy_eV_per_atom": -1.71, "structure_is_from": "the Materials Project"}], "energy_above_that_mixture_meV_per_atom": 95}, "structure": {"cell": {"a": 4.993, "b": 5.082, "c": 9.76, "beta": 121.46}, "sites": [["Cu", "2a", 0, 0, 0], ["Zn", "4e", 0.2287, 0.0267, 0.7352], ["W", "2d", 0.5, 0, 0.5], ["O", "4e", 0.2226, 0.699, 0.3989], ["O", "4e", 0.1345, 0.187, 0.4545], ["O", "4e", 0.4319, 0.115, 0.2964]], "relaxed_in": "r²SCAN+U (U = 3 eV on Cu and 3 eV on W)", "before_relaxation": {"source": "a calculated one from the Alexandria database", "space_group": "P2_1/c", "cell": {"a": 4.97, "b": 5.181, "c": 10.247, "beta": 118.45}, "sites": [["Cu", "2a", 0, 0, 0], ["Zn", "4e", 0.2267, 0.0405, 0.7474], ["W", "2d", 0.5, 0, 0.5], ["O", "4e", 0.1658, 0.7336, 0.3764], ["O", "4e", 0.1789, 0.2286, 0.4612], ["O", "4e", 0.4992, 0.1289, 0.3211]]}}, "notes_on_the_results": {"notes": ["DFT reaches this structure both by itself and after a learned potential has taken the relaxation's first steps. No distortion of lower symmetry was looked for, except any that an order of spins or orbitals brings, so the crystal may be unstable against one.", "Through its 6 O, Cu shares faces with 2 Zn, and corners with 6 Zn and 6 W. Through its 6 O, Zn shares a face with 1 Cu, edges with 1 Zn and 2 W, and corners with 3 Cu, 4 Zn (Zn–O–Zn 108 to 128°) and 2 W. Through its 6 O, W shares edges with 4 Zn, and corners with 6 Cu and 4 Zn.", "Another structure of this formula, one from the Materials Project in space group P1, lies 17 meV per atom below the crystal. That structure has a formation energy of −1.680 eV per atom and 11.0 Å³ per atom, and is listed with 10 atoms in its primitive cell. On its own mesh of k-points, that structure's gap is 1.7 eV in r²SCAN+U (a full calculation may find another magnetic order, and a gap that differs by about 1 eV).", "Occupations of the d shells' natural orbitals, out of 1 for each spin, with U = 3 eV on Cu and 3 eV on W: Cu, majority 1.00 × 2, 0.99 × 2, 0.98 and minority 1.00 × 2, 0.99 × 2, 0.33; W, 0.40, 0.39, 0.35, 0.33, 0.31 in both spins.", "The electrons with a U may settle in several states, and this is the lowest that a search found in this cell."]}, "run_times": {"relaxation_and_ground_state": ["The learned potential PET-MAD, first guess at the structure, which DFT may not use (20 atoms): 18 s on 4 vCPUs (AMD EPYC).", "r²SCAN+U single point, 10 runs: from 19 s (20 atoms, 48 k-points, light settings) to 62 s (40 atoms, 12 k-points, spin-polarised, light settings) on 4 vCPUs (Intel Xeon), summing to 6.9 min.", "r²SCAN+U single point, 16 runs (spin-polarised): from 7 s (20 atoms, 48 k-points, light settings) to 53 s (40 atoms, 60 k-points, light settings) on 16 vCPUs, summing to 6.4 min.", "r²SCAN+U search for the lowest filling of the orbitals, 3 runs (spin-polarised, light settings): from 24 s (20 atoms, 12 k-points) to 72 s (40 atoms, 9 k-points) on 4 vCPUs (Intel Xeon), summing to 2.0 min.", "r²SCAN+U relaxation, 5 runs (spin-polarised): from 10 s (20 atoms, 36 k-points, 2 steps) to 45 s (20 atoms, 48 k-points, 11 steps) on 16 vCPUs, summing to 2.3 min.", "r²SCAN+U single point with band energies, 4 runs (40 atoms, spin-polarised): from 46 s (16 k-points, bands at 16 k-points) to 2.2 min (96 k-points, bands at 83 k-points) on 16 vCPUs (Intel Xeon), summing to 7.2 min.", "r²SCAN+U+SOC single point with band energies (40 atoms, 16 k-points, bands at 16 k-points): 83 s on 16 vCPUs (Intel Xeon).", "Together these used 5.2 vCPU-hours."]}}